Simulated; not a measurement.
{"formula": "Sr5Au4Sn", "space_group": "P4/mmm", "property": "Mössbauer parameters", "of": {"nucleus": "197Au"}, "method": {"name": "r²SCAN", "program": "dft", "known_error": "Those of linear gold(I) were 11 to 38% too small, and those of square-planar gold(III) up to 1.9 mm/s off, most of all where the measured one is near zero."}, "notes": ["Spin–orbit coupling is left out, which can move the gradients at and beside Au and Sn. In our tests it moved some heavy elements' by next to nothing, and Bi's in Bi₂Se₃ by over half.", "The line was fitted to shifts from −1.47 to +2.45 mm/s, so one outside that range may be further off."], "caution": "Some of these results are doubtful; see the notes after them.", "structure": {"cell": {"a": 3.817, "c": 19.637}, "sites": [["Sr", "1a", 0, 0, 0], ["Sr", "2g", 0, 0, 0.1934], ["Sr", "2g", 0, 0, 0.3877], ["Au", "2h", 0.5, 0.5, 0.0957], ["Au", "2h", 0.5, 0.5, 0.2887], ["Sn", "1d", 0.5, 0.5, 0.5]], "relaxed_in": "r²SCAN", "starting_structure": "a guess, made by putting other elements into a known structure and scaling its cell"}, "values": {"sites": {"Au1": {"isomer_shift_mm_per_s": null, "quadrupole_splitting_mm_per_s": 0.3, "Vzz_1e21_V_per_m2": 2.83, "asymmetry": 0, "Vzz_axis": "along c"}, "Au2": {"isomer_shift_mm_per_s": null, "quadrupole_splitting_mm_per_s": 0.61, "Vzz_1e21_V_per_m2": 5.71, "asymmetry": 0, "Vzz_axis": "along c"}}}, "ground_state": {"method": "r²SCAN", "program": "dft", "energy_above_hull_meV_per_atom": 65, "magnetic_order": "none"}, "notes_on_the_results": {"notes": ["The parameters are for atoms at rest. Velocities are for the γ ray of 77.3 keV. The splitting has the sign of eQVzz, for the ground level's tabulated quadrupole moment Q of +547 mb (Stone, IAEA, INDC(NDS)-0833, 2021). A site's number counts its element's sites in the structure's order.", "At Au1 the isomer shift comes out as +6.93 mm/s.", "At Au1, a coarser mesh of k-points changes the quadrupole splitting by 0.02 mm/s.", "At Au2 the isomer shift comes out as +6.95 mm/s.", "By Löwdin's projections in the DFT code, Au1's d orbitals hold 9.71 electrons, and dxy + dx²−y² − (dxz + dyz)/2 − dz² is 0.00, with z along the axis of Vzz; Au2's d orbitals hold 9.71 electrons, and dxy + dx²−y² − (dxz + dyz)/2 − dz² is −0.01, with z along the axis of Vzz. These counts move charge from anions to cations, so they compare only between sites with like neighbours, and to about 0.03 electron. A positive imbalance makes Vzz more positive, but uneven p orbitals, which aren't counted, often outweigh it.", "The isomer shift is against a source in Pt, from the density at the nucleus by a straight line that is fitted to the measured shifts of 12 sites. It misses those by nearly a fifth of their range, so the shift isn't given as a value.", "The remaining notes are on the crystal's structure and ground state.", "The crystal's relaxation moved far from the starting structure."]}, "run_times": {"this_property": ["r²SCAN single point with electric field gradients (10 atoms, 1,350 k-points): 65 s on 4 vCPUs (Intel Xeon).", "r²SCAN single point with electric field gradients on a coarser k-mesh as a check (10 atoms, 676 k-points): 42 s on 4 vCPUs (Intel Xeon).", "r²SCAN single point (10 atoms, 324 k-points): 28 s on 4 vCPUs (AMD EPYC).", "Together these used 9.0 vCPU-minutes."]}}